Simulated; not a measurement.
{"formula": "BaBi2O6", "space_group": "Fddd", "property": "Seebeck coefficient against doping and temperature", "of": {"carriers": "holes"}, "method": {"name": "Boltzmann equation at a constant relaxation time, on HSE06's bands with spin–orbit coupling", "program": "The DFT code and BoltzTraP2 26.3.1", "known_error": "In our only tests with gaps over 1 eV in r²SCAN, on three oxides and TiCoSb, whose gaps reach 2.2 eV, it fell short of all 14 measured coefficients, typically by a third. Our tests had bands that were fitted to HSE06's levels at fewer k-points. Our checks add no k-points between the lines that a note describes, so a value can occasionally be off by several times what they show, above all where many bands cross near an edge, as in a supercell."}, "notes": ["Each mass is that of one parabolic band with as many holes and the same conductivity or Seebeck coefficient.", "The values without an axis are for grains of all orientations side by side.", "While one sign of carrier conducts, the coefficient depends on how the relaxation time changes with energy, and not on its length. The second set of values has scattering in proportion to the density of states, which in doped crystals missed measurements by more, nearly always falling short, and sometimes had the wrong sign.", "Doping only moves the Fermi level in the static crystal's bands, which is crude at 10²¹ per cm³. Phonon drag and polarons are left out, and whether the crystal can be so doped or so heated isn't calculated.", "The remaining notes are on the crystal's structure and ground state.", "The gap in r²SCAN is typically 20 to 30% too narrow, by our tests."], "caution": "Some of these results are doubtful; see the notes after them.", "values": {"net_doping_per_cm3": [1e+18, 1e+19, 1e+20, 1e+21], "seebeck_coefficient_microvolt_per_K": {"300 K": [611, 413, 225, 102], "600 K": [750, 552, 357, 188], "900 K": [827, 628, 431, 244]}, "seebeck_coefficient_with_scattering_by_density_of_states_microvolt_per_K": {"300 K": [545, 347, 158, 10], "600 K": [650, 452, 256, 78], "900 K": [724, 526, 328, 140]}, "seebeck_coefficient_by_axis_microvolt_per_K": {"a": {"300 K": [668, 471, 287, 184], "600 K": [828, 629, 433, 245], "900 K": [868, 670, 472, 275]}, "b": {"300 K": [600, 403, 213, 74], "600 K": [718, 520, 324, 152], "900 K": [794, 595, 398, 212]}, "c": {"300 K": [603, 406, 216, 73], "600 K": [727, 529, 334, 165], "900 K": [815, 617, 420, 237]}}, "conductivity_over_relaxation_time_1e18_per_ohm_m_s": {"300 K": [0.011, 0.11, 1.1, 7.7], "600 K": [0.0071, 0.071, 0.7, 5.8], "900 K": [0.0048, 0.048, 0.47, 4.3]}, "conductivity_over_relaxation_time_by_axis_1e18_per_ohm_m_s": {"a": {"300 K": [0.0048, 0.048, 0.49, 6.0], "600 K": [0.0057, 0.057, 0.58, 6.0], "900 K": [0.0051, 0.051, 0.51, 5.0]}, "b": {"300 K": [0.016, 0.16, 1.5, 9.4], "600 K": [0.0086, 0.086, 0.83, 6.2], "900 K": [0.0049, 0.049, 0.48, 4.1]}, "c": {"300 K": [0.013, 0.13, 1.2, 7.8], "600 K": [0.0071, 0.071, 0.68, 5.2], "900 K": [0.0043, 0.043, 0.43, 3.7]}}, "fermi_level_below_the_valence_band_top_eV": {"300 K": [-0.12, -0.06, 0.01, 0.11], "600 K": [-0.32, -0.2, -0.08, 0.06], "900 K": [-0.56, -0.38, -0.2, -0.01]}, "conductivity_mass_in_electron_masses": {"300 K": [2.5, 2.5, 2.6, 3.6], "600 K": [3.9, 4.0, 4.0, 4.9], "900 K": [5.9, 5.9, 6.0, 6.6]}, "seebeck_mass_in_electron_masses": {"300 K": [2.5, 2.5, 2.6, 3.7], "600 K": [3.6, 3.7, 3.7, 4.3], "900 K": [4.4, 4.4, 4.4, 4.6]}, "highest_power_factor_over_relaxation_time_1e10_W_per_m_K2_s": {"300 K": 8.1, "600 K": 21, "900 K": 25}, "doping_at_that_power_factor_per_cm3": {"300 K": 1e+21, "600 K": 1e+21, "900 K": 1e+21}, "seebeck_coefficient_at_that_power_factor_microvolt_per_K": {"300 K": 102, "600 K": 188, "900 K": 244}, "gap_of_these_bands_eV": 2.54}, "structure": {"origin_choice": 2, "cell": {"a": 7.96, "b": 8.138, "c": 19.291}, "sites": [["Ba", "8a", 0.125, 0.125, 0.125], ["Bi", "16g", 0.125, 0.125, 0.5403], ["O", "16e", 0.4572, 0.125, 0.125], ["O", "32h", 0.087, 0.3695, 0.027]], "relaxed_in": "r²SCAN", "starting_structure": "a guess, made by putting other elements into another crystal's structure, and relaxing or resizing it with learned potentials"}, "ground_state": {"method": "r²SCAN", "program": "dft", "energy_above_hull_meV_per_atom": 24, "magnetic_order": "none"}, "notes_on_the_results": {"notes": ["HSE06's levels were calculated at every k-point. A rough fit to them, from r²SCAN's bands, served only to choose the first of those k-points.", "The bands have a gap of 2.54 eV, against a gap of 1.64 eV in r²SCAN with spin–orbit coupling.", "Within 0.3 eV of their top, the valence bands have maxima at Γ (one valley), at a point near k = (0.01, 0.13, 0.01) (2 valleys, 0.20 eV lower), at Γ (one valley, 0.23 eV lower), at the zone-boundary point k = (0, 0, 1) (one valley, 0.23 eV lower) and further off at other points. Here k is in the reciprocal axes of the conventional cell. Valleys with a barrier of under 15 meV between them count as one. Where two bands cross, the interpolation can make the crossing look like a valley.", "The sums count the calculated bands' states within 1.2 eV of the band edges, with BoltzTraP2's limit on the Fermi function's argument (fd._FD_XMAX) set to 60. For the second set, our script finds the mean squared velocity at each energy in bins of 0.005 meV, on up to eight randomly shifted k-meshes.", "BoltzTraP2 interpolated the bands from 302 k-points that symmetry leaves distinct, and misses further points near the edges by about 1 meV. The crystal's lattice planes lie up to 9.6 Å apart, so each k-point near a band edge was put on a line of 12 across the zone, at right angles to those planes. As a check, the sums were repeated with lines of half as many, and with a Fourier series that is smoother from one line to the next, each time with other random shifts. That changes the given tables of Seebeck coefficients and conductivities by 2% or less, with a coefficient's size taken as at least 86 μV/K and at most 500.", "The highest power factor is sought among the dopings of 10¹⁷ to 10²¹ per cm³ that give the coefficient the carriers' own sign, and leave the Fermi level within 0.5 eV of the gap. At 300, 600 and 900 K it is still rising at one of those limits.", "The remaining notes are on the crystal's structure and ground state.", "The crystal lies 24 meV per atom above another structure of this formula, one built by analogy with a form of SrBi₂O₆, in space group P-31m."]}, "run_times": {"this_property": ["r²SCAN+SOC single point with band energies, 5 runs (18 atoms, 32 k-points): from 12 s (bands at 11 k-points) to 34 s (bands at 57 k-points) on 16 vCPUs (AMD EPYC), summing to 1.7 min.", "Gaussian-process model of a hybrid's correction to the bands, 4 runs: 1 to 2 s each on 4 vCPUs (AMD EPYC), summing to 6 s.", "HSE06+SOC single point with band energies, 3 runs (18 atoms, 12 k-points, light settings): from 2.0 min (bands at 12 k-points) to 3.0 min (bands at 18 k-points) on 16 vCPUs (AMD EPYC), summing to 7.0 min.", "HSE06+SOC single point with band energies, 4 runs (18 atoms, 12 k-points, light settings): from 16 min (bands at 60 k-points) to 24 min (bands at 61 k-points) on 16 vCPUs (Intel Xeon), summing to 76 min.", "BoltzTraP2, band interpolation and Boltzmann transport, 3 runs (18 atoms, 20 bands): from 17 s (205 irreducible k-points) to 21 s (302 irreducible k-points) on 4 vCPUs (AMD EPYC), summing to 57 s.", "BoltzTraP2, band interpolation and search for valleys (18 atoms, 20 bands, 91 irreducible k-points): 3 s on 4 vCPUs (AMD EPYC).", "Together these used 23 vCPU-hours."]}}